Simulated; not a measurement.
{"formula": "CaIn3Sn", "space_group": "Cmcm", "property": "Bader charges", "method": {"name": "r²SCAN, with Bader's analysis of the density", "program": "our DFT code", "known_error": "In our tests on over 100 crystals, our DFT code's and VASP's mean charges of an element differed by 0.01 e in the median, and by about 0.3 e at most, in perchlorates, where our DFT code's match a calculation with all the electrons."}, "notes": ["Sites are numbered by element in the order of the structure's list, and are given only where an element's atoms differ by 0.05 e or more.", "A Bader charge is not an oxidation state: in a salt it's usually smaller, and in an alloy it also counts how the atoms share the space.", "Our own script averages the atoms' charges, and gives any maximum of the density on a bond between two like atoms of a non-metal or metalloid to those atoms.", "Electrons between the atoms, as in an electride, count as an atom's unless the density has a maximum there.", "The values leave out spin–orbit coupling.", "The remaining notes are on the crystal's structure and ground state.", "r²SCAN puts grey tin, the reference for Sn, about 0.1 eV per atom too far below white tin, the metal (against the real difference in Mehl et al., arXiv:2010.07168). So a metal's formation energy can be about 0.1 eV too high for each Sn atom, as our fit to measured intermetallics also finds, with a wide scatter. That changes its energy above the hull only where elemental Sn is a competing phase."], "structure": {"cell": {"a": 4.757, "b": 16.581, "c": 6.89}, "sites": [["Ca", "4c", 0, 0.214, 0.25], ["In", "4c", 0, 0.0167, 0.25], ["In", "8f", 0, 0.4038, 0.5127], ["Sn", "4c", 0, 0.8425, 0.25]], "relaxed_in": "r²SCAN", "starting_structure": "a calculated one from the Alexandria database"}, "values": {"mean_charges_e": {"Ca": 1.36, "In": -0.17, "Sn": -0.86}, "charges_of_unlike_sites_e": {"In1": -0.07, "In2": -0.22}, "mean_basin_volumes_Å3": {"Ca": 15.8, "In": 28.0, "Sn": 36.1}}, "ground_state": {"method": "r²SCAN", "program": "our DFT code", "energy_above_hull_meV_per_atom": 52, "magnetic_order": "none"}, "notes_on_the_results": {"notes": ["The remaining notes are on the crystal's structure and ground state.", "The crystal's relaxation began in space group Cmc2_1 with 10 atoms in the primitive cell, and ended within 0.03 Å of the higher symmetry of space group Cmcm."]}, "run_times": {"this_property": ["Our DFT code, r²SCAN single point with Bader charges (10 atoms, 320 k-points): 55 s on 4 vCPUs (AMD EPYC)."]}}